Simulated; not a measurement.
{"subject": "A step of wet etching: the Si–N bond of SiF₃–N(SiH₃)₂, attacked in water by HF, with 3 further water molecules", "context": "The cluster is a free molecule that stands for one site of silicon nitride, with no lattice to hold it. The etchant is met in dilute HF. Clusters and etchants are crossed systematically, so this needn't be a workable etch, and one step's rate isn't a film's etch rate.", "cluster_smiles": "F[Si:1](F)(F)[N:2]([SiH3])[SiH3]", "etchant_smiles": "[FH:3]", "numbered_atoms": "1 is the centre, 2 leaves it, and 3 or an atom like it attacks. Protons on N, O, S and halogens are free to move, so the names are of the starting forms.", "total_charge": 0, "method": {"search": "A learned potential (OrbMol-v2), with a correction for the solvent that we fitted to DFT, searched at random for the complexes, intermediates and saddles, with protons passing directly or by way of the other molecules. It kept only paths on which the named etchant breaks the named bond, though a water may bind the centre too, and which leave the cluster's other bonds whole. So an attack by another of the molecules, on another bond or on a capping group may be faster. Most of that search ran on a quicker network that we taught to copy the potential, which then refined the lowest. All structures are closed shells, so no path by way of radicals, or of the solid's own electrons and holes, was searched.", "structures_and_vibrations": "B3LYP-D4 in PySCF, in a C-PCM continuum of water with SMD's radii (but at least 2 Å for metals), then converged the lowest candidates, followed each saddle downhill to both its ends by relaxations in short steps, and gave the vibrations, by differences of its forces. Its basis is def2-SVP on H to F, and def2-TZVP on heavier atoms without the main groups' f functions, with diffuse functions on N, chalcogens and halogens. Every structure, vibration and energy here is from DFT or beyond. ", "energies": "Final energies are single points by PySCF, in the def2-TZVPD basis with density fitting, in SMD's continuum of water at 25 °C, with SMD18's radii for Br and I and at least 2 Å for each metal. Elements past Kr have def2's scalar-relativistic core potentials, and there is no other relativity, no spin–orbit coupling and no counterpoise correction. The second continuum is C-PCM, with 1.2 times the van der Waals radii (1.32 Å for H, and at least 2.4 Å for metals) and no surface tensions. The values in a vacuum are on the same structures. There most ions with two or more negative charges don't bind their last electrons, which only the basis holds in. CCSD(T) is a composite estimate of its basis limit in a vacuum, with ωB97M-V's solvation energy added: Hartree–Fock in quadruple zeta, MP2's correlation extrapolated from triple and quadruple zeta (both by PySCF), and Psi4's DLPNO-CCSD(T) less its local MP2 in triple zeta, with its normal cut-offs, but for a tight one on pairs and looser ones on triples. The bases are jun-cc-pV(n+d)Z for H, B to F and Al to Cl, cc-pwCVnZ for the d block, and aug-cc-pwCVnZ less its highest diffuse shell for the heavier p block, with core potentials from Cu on. The d block's outer cores and the heavier p block's d shells are correlated, and other cores are frozen. On 14 small reactions of ours, the local approximation was 0.014 eV (0.6% of their mean size) from canonical CCSD(T) on average, and at most 0.04 eV (3%), and bound every complex a little too weakly.", "charges_and_bond_orders": "Charges, Wiberg's bond orders (both in intrinsic atomic orbitals) and frontier levels are ωB97M-V's in SMD. Atoms are numbered by their lines in that point's own structure, and angles are in degrees.", "free_energies": "A free energy adds to each method's energy the zero-point and thermal terms of a rigid rotor and harmonic oscillator, with Grimme's free-rotor entropy for soft modes, at 1 mol/L. Each state is the lowest arrangement that was found for it, with no symmetry number or entropy of conformers, so values are for one bond. Changes of conformer and of hydrogen bonds, the moves of protons away from an intermediate's centre or within the reactants' and products' complexes, and a metal's uptake of water are all taken to be fast.", "barriers_and_rates": "The barrier is the largest rise in free energy along the path, from the separate reactants, their complex, or any intermediate that is reached before that rise's top. B3LYP-D4, with estimated thermal terms, judges which minima off the path are so reached. But where such a minimum seemed deep enough to raise the barrier, and its way in lay within about 30 kJ/mol of that top, ωB97M-V at 25 °C settles it for all methods. Every method's barrier is along the path that is lowest by ωB97M-V, which needn't be its own lowest. Rates are Eyring's, with no tunnelling or recrossing. The continuum is that of pure water at 25 °C at every temperature, which is a rough stand-in for a hot or concentrated bath, and its own entropy is counted in the energy. Bringing molecules together costs a gas's entropy here, so a barrier from the separate reactants probably grows too fast with temperature, by roughly 15 kJ/mol in 100 K, and these rates give no reliable activation energy."}, "known_errors": "These calculations missed their check against measurements, in every method. On 31 measured rates of molecules in water, ωB97M-V's barriers are 13 kJ/mol (17%) off on average, which is over a hundredfold in rate. It orders 49 of 53 clearly different pairs of molecules' rates rightly, but its differences are about as far off as the measured ones are large. Against 19 etch rates of Si, Ge and their compounds, each taken as one site's barrier, it's 27 kJ/mol (30%) off, and orders only 16 of 21 clear pairs rightly, so it doesn't predict selectivities. Its 22 activation energies are 30 kJ/mol (51%) too low on average. No molecule tested an oxidation, fluoride's attack on Si, or any bond of Si or Ge but Si–O, and nothing tested HfO₂, ZrO₂, a low-k film or any III–V compound but AlN. For Si–N bonds, ωB97M-V's barriers are 38 kJ/mol (40%) too low on average against six etch rates of silicon nitride, and they wrongly make it faster than silica in dilute HF. In our own tests, three new searches in place of the one, with an earlier and less thorough way of following them up, moved 102 barriers by 4 kJ/mol (6%) on average, 13 of them by over 10, and by at most 26. Converging and vibrating the structures again in a triple-zeta basis on every atom moved 21 smaller cases' barriers by 1.2 kJ/mol (1.4%) on average, and by at most 4. The forces leave out the grid's response. Adding it, on a finer grid, moved 34 structures' free energies by 0.3 kJ/mol on average (0.4% of a typical barrier), and by at most 3.", "separate_reactants": {"about": "The zero of every level is the cluster alone at 1 mol/L, and the etchant together with its waters at 1 mol/L, each in the continuum.", "cluster": {"centre": "Si2", "centre's_charge": 2.08, "centre's_neighbours": [{"atoms": "Si2–N5", "group": "N(Si)(Si), which leaves", "length_ang": 1.675, "bond_order": 0.83, "charge": -1.36, "hydrogen_bonds_accepted": 0}, {"atoms": "Si2–F1", "group": "F", "length_ang": 1.591, "bond_order": 0.66, "charge": -0.56, "hydrogen_bonds_accepted": 0, "angle_from_the_leaving_atom": 114}, {"atoms": "Si2–F3", "group": "F", "length_ang": 1.592, "bond_order": 0.65, "charge": -0.56, "hydrogen_bonds_accepted": 0, "angle_from_the_leaving_atom": 110}, {"atoms": "Si2–F4", "group": "F", "length_ang": 1.592, "bond_order": 0.66, "charge": -0.56, "hydrogen_bonds_accepted": 0, "angle_from_the_leaving_atom": 114}], "highest_filled_eV": -10.519, "lowest_empty_eV": 0.73}, "etchant_with_its_waters": {"molecules": "HF + 3 H₂O", "highest_filled_eV": -11.694}}, "mechanism": "associative: the centre takes a new group, and the bond breaks afterwards", "lowest_path_found": [{"point": "the reactants' complex", "molecules": "Si₃H₆NF₃ + HF + 3 H₂O", "free_energy_at_25_C_kJ_per_mol": {"ωB97M-V": 31.2, "PBE0-D3(BJ)": 35.1, "r²SCAN-D4": 30.2, "LC-ωPBE-D3(BJ)": 33.8, "CCSD(T)": 35.8, "ωB97M-V in C-PCM": 32.9}, "energy_without_thermal_terms_by_ωB97M-V_kJ_per_mol": -20.8, "centre": "Si2", "centre's_charge": 2.06, "centre's_neighbours": [{"atoms": "Si2–N5", "group": "N(Si)(Si), which leaves", "length_ang": 1.677, "bond_order": 0.83, "charge": -1.35, "hydrogen_bonds_accepted": 0}, {"atoms": "Si2–F1", "group": "F", "length_ang": 1.588, "bond_order": 0.66, "charge": -0.56, "hydrogen_bonds_accepted": 0, "angle_from_the_leaving_atom": 114}, {"atoms": "Si2–F3", "group": "F", "length_ang": 1.592, "bond_order": 0.65, "charge": -0.56, "hydrogen_bonds_accepted": 0, "angle_from_the_leaving_atom": 116}, {"atoms": "Si2–F4", "group": "F", "length_ang": 1.599, "bond_order": 0.64, "charge": -0.57, "hydrogen_bonds_accepted": 0, "angle_from_the_leaving_atom": 110}]}, {"point": "saddle 1", "what": "Between the two ends of its descents, Si2–F8 forms, H20 moves from O10 to O9 and H21 moves from F8 to O10.", "unstable_mode_per_cm": "180i", "that_mode_mostly_changes": ["Si2–F8", "O10–H21", "F8–H21"], "free_energy_at_25_C_kJ_per_mol": {"ωB97M-V": 34.0, "PBE0-D3(BJ)": 37.6, "r²SCAN-D4": 30.6, "LC-ωPBE-D3(BJ)": 35.6, "CCSD(T)": 46.1, "ωB97M-V in C-PCM": 44.6}, "energy_without_thermal_terms_by_ωB97M-V_kJ_per_mol": -22.1, "centre": "Si2", "centre's_charge": 2.03, "centre's_neighbours": [{"atoms": "Si2–N5", "group": "N(Si)(Si), which leaves", "length_ang": 1.685, "bond_order": 0.82, "charge": -1.35, "hydrogen_bonds_accepted": 0}, {"atoms": "Si2–F1", "group": "F", "length_ang": 1.604, "bond_order": 0.63, "charge": -0.56, "hydrogen_bonds_accepted": 1, "angle_from_the_leaving_atom": 119}, {"atoms": "Si2–F3", "group": "F", "length_ang": 1.62, "bond_order": 0.6, "charge": -0.59, "hydrogen_bonds_accepted": 0, "angle_from_the_leaving_atom": 105}, {"atoms": "Si2–F4", "group": "F", "length_ang": 1.593, "bond_order": 0.65, "charge": -0.56, "hydrogen_bonds_accepted": 0, "angle_from_the_leaving_atom": 118}, {"atoms": "Si2–F8", "group": "FH", "length_ang": 2.387, "bond_order": 0.14, "charge": -0.57, "hydrogen_bonds_accepted": 0, "angle_from_the_leaving_atom": 82}], "other_changing_bonds": [{"atoms": "F8–H21", "length_ang": 1.125, "bond_order": 0.42}, {"atoms": "O10–H21", "length_ang": 1.222, "bond_order": 0.4}]}, {"point": "intermediate 1", "what": "an adduct", "molecules": "Si₃H₆NF₄⁻ + H₃O⁺ + 2 H₂O", "free_energy_at_25_C_kJ_per_mol": {"ωB97M-V": -0.1, "PBE0-D3(BJ)": 3.2, "r²SCAN-D4": -4.1, "LC-ωPBE-D3(BJ)": 0.6, "CCSD(T)": 13.6, "ωB97M-V in C-PCM": 19.3}, "energy_without_thermal_terms_by_ωB97M-V_kJ_per_mol": -67.2, "centre": "Si2", "centre's_charge": 1.99, "centre's_neighbours": [{"atoms": "Si2–N5", "group": "N(Si)(Si), which leaves", "length_ang": 1.731, "bond_order": 0.74, "charge": -1.34, "hydrogen_bonds_accepted": 0}, {"atoms": "Si2–F1", "group": "F", "length_ang": 1.652, "bond_order": 0.57, "charge": -0.58, "hydrogen_bonds_accepted": 1, "angle_from_the_leaving_atom": 121}, {"atoms": "Si2–F3", "group": "F", "length_ang": 1.694, "bond_order": 0.51, "charge": -0.62, "hydrogen_bonds_accepted": 0, "angle_from_the_leaving_atom": 93}, {"atoms": "Si2–F4", "group": "F", "length_ang": 1.633, "bond_order": 0.61, "charge": -0.59, "hydrogen_bonds_accepted": 0, "angle_from_the_leaving_atom": 123}, {"atoms": "Si2–F8", "group": "F", "length_ang": 1.728, "bond_order": 0.47, "charge": -0.6, "hydrogen_bonds_accepted": 1, "angle_from_the_leaving_atom": 92}]}, {"point": "saddle 2", "what": "Between the two ends of its descents, H19 moves from O10 to N5.", "unstable_mode_per_cm": "947i", "that_mode_mostly_changes": ["O10–H19", "N5–H19"], "free_energy_at_25_C_kJ_per_mol": {"ωB97M-V": 22.7, "PBE0-D3(BJ)": 23.5, "r²SCAN-D4": 14.9, "LC-ωPBE-D3(BJ)": 21.2, "CCSD(T)": 32.8, "ωB97M-V in C-PCM": 33.6}, "energy_without_thermal_terms_by_ωB97M-V_kJ_per_mol": -36.3, "centre": "Si2", "centre's_charge": 2.02, "centre's_neighbours": [{"atoms": "Si2–N5", "group": "NH(Si)(Si), which leaves", "length_ang": 1.811, "bond_order": 0.6, "charge": -1.21, "hydrogen_bonds_accepted": 0}, {"atoms": "Si2–F1", "group": "F", "length_ang": 1.701, "bond_order": 0.5, "charge": -0.61, "hydrogen_bonds_accepted": 1, "angle_from_the_leaving_atom": 89}, {"atoms": "Si2–F3", "group": "F", "length_ang": 1.623, "bond_order": 0.62, "charge": -0.58, "hydrogen_bonds_accepted": 0, "angle_from_the_leaving_atom": 121}, {"atoms": "Si2–F4", "group": "F", "length_ang": 1.632, "bond_order": 0.61, "charge": -0.58, "hydrogen_bonds_accepted": 1, "angle_from_the_leaving_atom": 119}, {"atoms": "Si2–F8", "group": "F", "length_ang": 1.68, "bond_order": 0.53, "charge": -0.61, "hydrogen_bonds_accepted": 0, "angle_from_the_leaving_atom": 91}], "other_changing_bonds": [{"atoms": "N5–H19", "length_ang": 1.252, "bond_order": 0.47}, {"atoms": "O10–H19", "length_ang": 1.284, "bond_order": 0.36}]}, {"point": "intermediate 2", "what": "an adduct", "molecules": "Si₃H₇NF₄ + 3 H₂O", "free_energy_at_25_C_kJ_per_mol": {"ωB97M-V": 0.1, "PBE0-D3(BJ)": 8.2, "r²SCAN-D4": 0.5, "LC-ωPBE-D3(BJ)": 2.7, "CCSD(T)": 4.6, "ωB97M-V in C-PCM": 4.3}, "energy_without_thermal_terms_by_ωB97M-V_kJ_per_mol": -57.9, "centre": "Si2", "centre's_charge": 2.04, "centre's_neighbours": [{"atoms": "Si2–N5", "group": "NH(Si)(Si), which leaves", "length_ang": 1.937, "bond_order": 0.47, "charge": -1.12, "hydrogen_bonds_accepted": 0}, {"atoms": "Si2–F1", "group": "F", "length_ang": 1.624, "bond_order": 0.6, "charge": -0.58, "hydrogen_bonds_accepted": 0, "angle_from_the_leaving_atom": 88}, {"atoms": "Si2–F3", "group": "F", "length_ang": 1.62, "bond_order": 0.61, "charge": -0.58, "hydrogen_bonds_accepted": 0, "angle_from_the_leaving_atom": 89}, {"atoms": "Si2–F4", "group": "F", "length_ang": 1.618, "bond_order": 0.61, "charge": -0.58, "hydrogen_bonds_accepted": 0, "angle_from_the_leaving_atom": 89}, {"atoms": "Si2–F8", "group": "F", "length_ang": 1.668, "bond_order": 0.56, "charge": -0.59, "hydrogen_bonds_accepted": 1, "angle_from_the_leaving_atom": 179}]}, {"point": "saddle 3", "what": "Between the two ends of its descents, Si2–O10 forms.", "unstable_mode_per_cm": "85i", "that_mode_mostly_changes": ["Si2–O10"], "free_energy_at_25_C_kJ_per_mol": {"ωB97M-V": 14.1, "PBE0-D3(BJ)": 26.0, "r²SCAN-D4": 15.5, "LC-ωPBE-D3(BJ)": 19.8, "CCSD(T)": 21.0, "ωB97M-V in C-PCM": 17.7}, "energy_without_thermal_terms_by_ωB97M-V_kJ_per_mol": -50.5, "centre": "Si2", "centre's_charge": 2.03, "centre's_neighbours": [{"atoms": "Si2–N5", "group": "NH(Si)(Si), which leaves", "length_ang": 1.941, "bond_order": 0.48, "charge": -1.11, "hydrogen_bonds_accepted": 0}, {"atoms": "Si2–F1", "group": "F", "length_ang": 1.632, "bond_order": 0.59, "charge": -0.58, "hydrogen_bonds_accepted": 0, "angle_from_the_leaving_atom": 88}, {"atoms": "Si2–F3", "group": "F", "length_ang": 1.62, "bond_order": 0.6, "charge": -0.58, "hydrogen_bonds_accepted": 0, "angle_from_the_leaving_atom": 92}, {"atoms": "Si2–F4", "group": "F", "length_ang": 1.666, "bond_order": 0.57, "charge": -0.59, "hydrogen_bonds_accepted": 1, "angle_from_the_leaving_atom": 173}, {"atoms": "Si2–F8", "group": "F", "length_ang": 1.628, "bond_order": 0.6, "charge": -0.59, "hydrogen_bonds_accepted": 0, "angle_from_the_leaving_atom": 87}, {"atoms": "Si2–O10", "group": "OH₂", "length_ang": 3.007, "bond_order": 0.06, "charge": -0.77, "hydrogen_bonds_accepted": 1, "angle_from_the_leaving_atom": 87}]}, {"point": "intermediate 3", "what": "an adduct", "molecules": "Si₃H₉NOF₄ + 2 H₂O", "free_energy_at_25_C_kJ_per_mol": {"ωB97M-V": -34.6, "PBE0-D3(BJ)": -20.8, "r²SCAN-D4": -31.2, "LC-ωPBE-D3(BJ)": -34.5, "CCSD(T)": -21.8, "ωB97M-V in C-PCM": -26.7}, "energy_without_thermal_terms_by_ωB97M-V_kJ_per_mol": -100.5, "centre": "Si2", "centre's_charge": 1.98, "centre's_neighbours": [{"atoms": "Si2–N5", "group": "NH(Si)(Si), which leaves", "length_ang": 2.015, "bond_order": 0.4, "charge": -1.09, "hydrogen_bonds_accepted": 0}, {"atoms": "Si2–F1", "group": "F", "length_ang": 1.675, "bond_order": 0.52, "charge": -0.64, "hydrogen_bonds_accepted": 0, "angle_from_the_leaving_atom": 87}, {"atoms": "Si2–F3", "group": "F", "length_ang": 1.686, "bond_order": 0.5, "charge": -0.62, "hydrogen_bonds_accepted": 0, "angle_from_the_leaving_atom": 87}, {"atoms": "Si2–F4", "group": "F", "length_ang": 1.675, "bond_order": 0.54, "charge": -0.63, "hydrogen_bonds_accepted": 0, "angle_from_the_leaving_atom": 88}, {"atoms": "Si2–F8", "group": "F", "length_ang": 1.671, "bond_order": 0.55, "charge": -0.63, "hydrogen_bonds_accepted": 0, "angle_from_the_leaving_atom": 178}, {"atoms": "Si2–O11", "group": "OH₂", "length_ang": 1.837, "bond_order": 0.43, "charge": -0.71, "hydrogen_bonds_accepted": 0, "angle_from_the_leaving_atom": 86}]}, {"point": "saddle 4", "what": "Between the two ends of its descents, Si2–N5 breaks.", "unstable_mode_per_cm": "41i", "that_mode_mostly_changes": ["Si2–N5"], "free_energy_at_25_C_kJ_per_mol": {"ωB97M-V": -18.5, "PBE0-D3(BJ)": -10.2, "r²SCAN-D4": -21.7, "LC-ωPBE-D3(BJ)": -16.5, "CCSD(T)": -10.3, "ωB97M-V in C-PCM": -7.4}, "energy_without_thermal_terms_by_ωB97M-V_kJ_per_mol": -77.1, "centre": "Si2", "centre's_charge": 2.07, "centre's_neighbours": [{"atoms": "Si2–N5", "group": "NH(Si)(Si), which leaves", "length_ang": 3.307, "bond_order": 0, "charge": -1.18, "hydrogen_bonds_accepted": 0}, {"atoms": "Si2–F1", "group": "F", "length_ang": 1.66, "bond_order": 0.55, "charge": -0.62, "hydrogen_bonds_accepted": 0, "angle_from_the_leaving_atom": 81}, {"atoms": "Si2–F3", "group": "F", "length_ang": 1.637, "bond_order": 0.6, "charge": -0.6, "hydrogen_bonds_accepted": 0, "angle_from_the_leaving_atom": 68}, {"atoms": "Si2–F4", "group": "F", "length_ang": 1.621, "bond_order": 0.61, "charge": -0.6, "hydrogen_bonds_accepted": 0, "angle_from_the_leaving_atom": 175}, {"atoms": "Si2–F8", "group": "F", "length_ang": 1.663, "bond_order": 0.55, "charge": -0.63, "hydrogen_bonds_accepted": 0, "angle_from_the_leaving_atom": 88}, {"atoms": "Si2–O10", "group": "OH₂", "length_ang": 1.735, "bond_order": 0.55, "charge": -0.72, "hydrogen_bonds_accepted": 0, "angle_from_the_leaving_atom": 74}]}, {"point": "the products' complex", "molecules": "SiHOF₄⁻ + Si₂H₈N⁺ + 2 H₂O", "free_energy_at_25_C_kJ_per_mol": {"ωB97M-V": -39.6, "PBE0-D3(BJ)": -34.1, "r²SCAN-D4": -41.6, "LC-ωPBE-D3(BJ)": -38.2, "CCSD(T)": -35.3, "ωB97M-V in C-PCM": -36.0}, "energy_without_thermal_terms_by_ωB97M-V_kJ_per_mol": -99.8, "centre": "Si2", "centre's_charge": 2.05, "centre's_neighbours": [{"atoms": "Si2–N5", "group": "NH₂(Si)(Si), which leaves", "length_ang": 3.887, "bond_order": 0, "charge": -0.97, "hydrogen_bonds_accepted": 0}, {"atoms": "Si2–F1", "group": "F", "length_ang": 1.631, "bond_order": 0.6, "charge": -0.6, "hydrogen_bonds_accepted": 0}, {"atoms": "Si2–F3", "group": "F", "length_ang": 1.632, "bond_order": 0.6, "charge": -0.6, "hydrogen_bonds_accepted": 0}, {"atoms": "Si2–F4", "group": "F", "length_ang": 1.685, "bond_order": 0.53, "charge": -0.64, "hydrogen_bonds_accepted": 0}, {"atoms": "Si2–F8", "group": "F", "length_ang": 1.711, "bond_order": 0.48, "charge": -0.61, "hydrogen_bonds_accepted": 1}, {"atoms": "Si2–O11", "group": "OH", "length_ang": 1.664, "bond_order": 0.69, "charge": -0.88, "hydrogen_bonds_accepted": 1}]}], "barrier": {"at_25_C_kJ_per_mol": {"ωB97M-V": 34.0, "PBE0-D3(BJ)": 37.6, "r²SCAN-D4": 30.6, "LC-ωPBE-D3(BJ)": 35.6, "CCSD(T)": 46.1, "ωB97M-V in C-PCM": 44.6}, "range_over_the_methods_kJ_per_mol": 15.5, "that_range_as_percent_of_ωB97M-V's_barrier": 46, "by_ωB97M-V_it_runs": "from the separate reactants to saddle 1", "its_parts_by_ωB97M-V_kJ_per_mol": {"energy_in_a_vacuum": -2.4, "the_continuum": -19.7, "zero_point_energy": 1.9, "thermal_enthalpy": 0.0, "minus_T_times_entropy": 54.1}, "the_same_rise_by_the_structures'_B3LYP-D4_kJ_per_mol": 39.7}, "rates": [{"celsius": 25, "barrier_by_ωB97M-V_kJ_per_mol": 34.0, "log10_of_the_rate_per_second_with_1_mol_per_L_of_etchant": {"ωB97M-V": 6.8, "PBE0-D3(BJ)": 6.2, "r²SCAN-D4": 7.4, "LC-ωPBE-D3(BJ)": 6.6, "CCSD(T)": 4.7, "ωB97M-V in C-PCM": 5.0}, "log10_of_the_dilute_rate_constant_from_the_separate_reactants_by_ωB97M-V_L_per_mol_s": 6.8}, {"celsius": 80, "barrier_by_ωB97M-V_kJ_per_mol": 44.4, "log10_of_the_rate_per_second_with_1_mol_per_L_of_etchant": {"ωB97M-V": 6.3, "PBE0-D3(BJ)": 5.8, "r²SCAN-D4": 6.8, "LC-ωPBE-D3(BJ)": 6.1, "CCSD(T)": 4.5, "ωB97M-V in C-PCM": 4.7}}], "net_reaction": {"about": "That bond's reaction with the neutral reagent, between separate molecules in the continuum with no explicit water, each at 1 mol/L but for water, which is pure. Against eight measured equilibria, ωB97M-V's net reactions are 28 kJ/mol (109%) too favourable for the four in which HF replaces a borate's OH, and 6 (47%) off on average for the rest. Against the NBS tables (Wagman et al., J. Phys. Chem. Ref. Data 11, Suppl. 2, 1982), ωB97M-V in SMD hydrates a lone HF 14 kJ/mol (43%) too weakly, and a water 4 kJ/mol (16%) too strongly, which by itself makes the side with HF too high.", "smiles": "F + F[Si](F)(F)N([SiH3])[SiH3] >> F[Si](F)(F)F + [SiH3]N[SiH3]", "free_energy_at_25_C_kJ_per_mol": {"ωB97M-V": -50.0, "PBE0-D3(BJ)": -47.3, "r²SCAN-D4": -57.0, "LC-ωPBE-D3(BJ)": -43.2, "CCSD(T)": -53.4, "ωB97M-V in C-PCM": -51.4}, "energy_without_thermal_terms_by_ωB97M-V_kJ_per_mol": -40.1}, "other_saddles_or_held_points": {"about": "These are the structures' own B3LYP-D4 energies, with no thermal terms, above the reactants' complex. None is on the paths above.", "list": [{"between": ["intermediate 3", "an adduct"], "is_a_saddle": true, "energy_kJ_per_mol": -23.4, "changing_bonds_ang": ["O–H 1.08", "O–H 1.40", "O–H 2.25"]}, {"between": ["the products' complex", "an adduct"], "is_a_saddle": true, "energy_kJ_per_mol": -18.5, "changing_bonds_ang": ["Si–N 2.67"]}, {"between": ["an adduct", "an adduct"], "is_a_saddle": true, "energy_kJ_per_mol": 3.9, "changing_bonds_ang": ["N–H 1.31", "F–H 1.14", "F–H 1.52", "O–H 1.33", "O–H 1.11"]}, {"between": ["intermediate 1", "an adduct"], "is_a_saddle": true, "energy_kJ_per_mol": 4.4, "changing_bonds_ang": ["Si–O 2.85"]}, {"between": ["an adduct", "an adduct"], "is_a_saddle": true, "energy_kJ_per_mol": 5.3, "changing_bonds_ang": ["Si–F 2.52", "F–H 1.02", "O–H 1.39"]}, {"between": ["the reactants' complex", "an adduct"], "is_a_saddle": true, "energy_kJ_per_mol": 7.8, "changing_bonds_ang": ["Si–O 2.29"]}, {"between": ["the products' complex", "intermediate 2"], "is_a_saddle": true, "energy_kJ_per_mol": 10.4, "changing_bonds_ang": ["Si–N 2.84", "Si–O 3.61"]}, {"between": ["an adduct", "an adduct"], "is_a_saddle": true, "energy_kJ_per_mol": 15.4, "changing_bonds_ang": ["Si–F 2.26", "F–H 1.07", "O–H 1.30"]}]}, "starts_in_the_search": 9320, "series": ["Si–N(SiH₃)₂, with NH₂ or F on the centre, in which what changes is the number of F groups on the centre", "SiF₃ bound to N, in which what changes is the group that leaves", "SiF₃ bound to SiH₃ through a bridge, in which what changes is the bridge", "SiF₃–N(SiH₃)₂ with each etchant"], "structures_ang": {"the separate cluster": ["F -1.927 -1.935 0.408", "Si -1.650 -0.385 0.175", "F -2.467 0.034 -1.125", "F -2.358 0.335 1.406", "N -0.030 0.000 -0.006", "Si 1.137 -0.373 1.275", "Si 0.601 0.782 -1.466", "H 1.771 0.876 1.752", "H 2.174 -1.291 0.753", "H 0.373 -1.018 2.368", "H 2.046 0.982 -1.212", "H 0.401 -0.089 -2.646", "H -0.073 2.082 -1.682"], "the reactants' complex": ["F 1.479 -0.130 -2.383", "Si 1.640 0.480 -0.926", "F 0.575 1.655 -0.788", "F 3.035 1.263 -0.943", "N 1.633 -0.663 0.301", "Si 1.078 -2.334 0.132", "Si 2.203 -0.224 1.920", "F -2.555 2.531 0.563", "O -2.522 1.628 -2.090", "O -1.534 0.480 1.339", "O -1.252 -0.595 -1.099", "H 2.059 -3.173 0.863", "H 1.049 -2.709 -1.296", "H -0.248 -2.523 0.757", "H 1.332 -0.906 2.904", "H 3.604 -0.662 2.115", "H 2.108 1.247 2.054", "H -2.568 2.096 -1.231", "H -1.703 0.151 -1.568", "H -1.956 2.185 -2.647", "H -2.140 1.673 0.930", "H -1.426 -0.046 0.498", "H -1.770 -1.385 -1.312", "H -2.124 -0.039 1.907"], "saddle 1": ["F -1.994 1.140 0.026", "Si -1.404 0.564 -1.349", "F -2.636 -0.405 -1.757", "F -1.496 1.650 -2.511", "N -0.061 -0.452 -1.308", "Si 1.576 0.051 -1.733", "Si -0.256 -2.165 -0.929", "F 0.217 2.201 -0.728", "O 0.957 -0.156 2.435", "O 0.892 2.273 1.519", "O -1.725 -0.638 2.442", "H 2.369 0.494 -0.567", "H 2.215 -1.183 -2.262", "H 1.568 1.066 -2.804", "H -1.449 -2.343 -0.073", "H -0.396 -2.979 -2.160", "H 0.955 -2.600 -0.194", "H 0.005 -0.431 2.423", "H 1.416 -0.765 1.836", "H 0.962 1.322 1.873", "H 0.549 2.237 0.347", "H 1.780 2.662 1.584", "H -1.988 -1.517 2.126", "H -2.057 -0.027 1.764"], "intermediate 1": ["F -1.956 1.065 0.155", "Si -1.235 0.659 -1.275", "F -2.474 -0.464 -1.544", "F -1.725 1.514 -2.578", "N -0.002 -0.553 -1.354", "Si 1.681 -0.102 -1.516", "Si -0.464 -2.241 -1.282", "F -0.074 1.900 -0.962", "O 0.894 0.228 2.576", "O 0.799 2.496 1.525", "O -1.478 -0.603 2.347", "H 2.271 0.402 -0.251", "H 2.435 -1.319 -1.906", "H 1.883 0.908 -2.581", "H -1.349 -2.519 -0.125", "H -1.115 -2.727 -2.523", "H 0.778 -3.030 -1.088", "H -0.069 -0.168 2.479", "H 1.504 -0.337 2.068", "H 0.894 1.186 2.127", "H 0.505 2.359 0.596", "H 1.671 2.920 1.465", "H -1.532 -1.518 2.023", "H -1.840 -0.055 1.623"], "saddle 2": ["F 0.273 -0.464 2.080", "Si -1.152 -0.626 1.167", "F -1.600 -1.869 2.109", "F -1.568 0.898 1.578", "N -0.148 -0.885 -0.317", "Si -1.030 -1.130 -1.880", "Si 1.252 -2.013 -0.065", "F -2.571 -0.775 0.279", "O -1.170 2.969 -0.510", "O 0.960 1.361 -0.711", "O 2.149 1.618 1.668", "H 0.031 -1.193 -2.910", "H -1.887 0.040 -2.141", "H -1.774 -2.404 -1.853", "H 0.911 -2.985 0.990", "H 1.446 -2.716 -1.351", "H 2.447 -1.218 0.275", "H 0.216 2.028 -0.711", "H 0.410 0.221 -0.497", "H -1.620 2.496 0.211", "H 1.498 1.551 0.110", "H -1.775 2.899 -1.266", "H 3.072 1.323 1.714", "H 1.627 0.876 2.029"], "intermediate 2": ["F -0.295 -1.697 -0.128", "Si -1.180 -0.414 -0.581", "F -2.735 -0.313 -0.137", "F -0.506 0.828 -1.370", "N -0.677 0.436 1.086", "Si -0.582 -0.693 2.510", "Si -1.606 1.951 1.467", "F -1.579 -1.162 -2.018", "O 0.870 -1.602 -3.402", "O 2.013 0.982 0.593", "O 2.673 -0.576 -1.558", "H 0.720 -1.380 2.469", "H -0.691 0.157 3.717", "H -1.725 -1.622 2.426", "H -2.008 2.589 0.201", "H -2.777 1.543 2.268", "H -0.700 2.817 2.249", "H -0.054 -1.494 -3.111", "H 2.007 -0.928 -2.196", "H 0.922 -1.131 -4.248", "H 2.163 1.900 0.320", "H 0.327 0.725 0.912", "H 2.245 0.436 -0.201", "H 3.175 -1.352 -1.266"], "saddle 3": ["F -1.260 -1.489 0.135", "Si 0.359 -1.283 0.161", "F 1.037 -2.323 -0.879", "F 0.471 -2.288 1.484", "N 0.140 0.058 -1.225", "Si -1.429 -0.010 -2.144", "Si 1.567 0.205 -2.347", "F 1.483 -0.301 0.809", "O 0.168 -0.944 3.988", "O -0.942 0.671 2.040", "O 0.028 2.466 0.248", "H -1.640 -1.393 -2.604", "H -2.506 0.501 -1.280", "H -1.236 0.885 -3.309", "H 1.586 1.605 -2.817", "H 2.801 -0.133 -1.617", "H 1.316 -0.725 -3.467", "H -0.361 1.978 1.012", "H -1.892 0.484 2.056", "H 0.109 0.979 -0.710", "H 1.001 -0.638 4.380", "H -0.569 0.209 2.826", "H 0.434 -1.589 3.308", "H -0.666 3.074 -0.050"], "intermediate 3": ["F 0.293 -0.026 2.320", "Si 1.110 -0.524 0.946", "F 1.778 -0.925 -0.549", "F 2.587 -0.005 1.540", "N 0.842 1.338 0.221", "Si -0.880 1.889 0.076", "Si 1.804 1.660 -1.283", "F 1.291 -2.082 1.522", "O -0.687 -2.034 -2.135", "O -2.441 -1.899 1.681", "O -0.528 -0.923 0.215", "H -1.693 1.420 1.208", "H -1.386 1.421 -1.228", "H -0.825 3.370 0.081", "H 1.203 0.909 -2.399", "H 1.654 3.113 -1.546", "H 3.223 1.349 -1.048", "H 1.264 1.922 0.957", "H -1.602 -2.051 -2.458", "H -1.253 -1.300 0.812", "H -0.204 -1.499 -2.786", "H -2.117 -2.549 2.326", "H -0.573 -1.366 -0.692", "H -2.860 -1.207 2.218"], "saddle 4": ["F -2.128 -0.599 -0.909", "Si -1.656 -1.153 0.583", "F -1.284 -2.604 -0.079", "F -3.149 -1.240 1.208", "N 1.280 -1.123 -0.939", "Si 0.786 -0.851 -2.579", "Si 2.275 -0.098 0.040", "F -0.867 -1.600 1.977", "O -1.121 2.432 -0.705", "O -1.005 0.433 0.852", "O 0.042 1.298 3.002", "H 1.906 -0.984 -3.553", "H -0.255 -1.836 -2.950", "H 0.269 0.534 -2.699", "H 2.028 -0.372 1.475", "H 1.935 1.308 -0.285", "H 3.732 -0.283 -0.208", "H -2.026 2.662 -0.972", "H -0.657 2.233 -1.536", "H 1.252 -2.103 -0.649", "H -1.094 1.217 0.189", "H -0.583 0.733 1.743", "H 0.854 0.811 3.222", "H -0.536 1.185 3.774"], "the products' complex": ["F -3.644 -0.800 0.001", "Si -2.611 -0.089 -1.042", "F -2.557 -0.704 -2.553", "F -3.805 1.004 -1.510", "N 0.720 0.545 0.858", "Si 0.347 -0.883 1.931", "Si 1.289 2.082 1.649", "F -1.404 -1.207 -0.571", "O 2.499 -0.291 -1.070", "O 0.711 -2.061 -2.115", "O -1.585 1.129 -0.558", "H 0.641 -2.108 1.170", "H 1.253 -0.737 3.090", "H -1.062 -0.753 2.339", "H 0.349 2.351 2.755", "H 2.656 1.817 2.135", "H 1.248 3.128 0.609", "H 1.927 -0.968 -1.514", "H -0.092 -1.789 -1.626", "H 3.245 -0.788 -0.701", "H 1.442 0.245 0.133", "H 0.493 -1.927 -3.050", "H -1.919 2.034 -0.648", "H -0.141 0.770 0.290"]}, "run_times": ["search by a learned potential (OrbMol-v2) plus a model of solvation (24 atoms): 950 s on 32 vCPUs (AMD EPYC).", "convergence of saddles, with the descents to their ends, by B3LYP-D4 in C-PCM water, in PySCF, 14 runs (24 atoms): 202 to 1,346 s each on 8 vCPUs (AMD EPYC, Intel Xeon).", "relaxation of the lowest candidates by B3LYP-D4 in C-PCM water, in PySCF, 5 runs (24 atoms): 265 to 520 s each on 8 vCPUs (AMD EPYC).", "vibrations by B3LYP-D4 in C-PCM water, in PySCF, 10 runs (13 to 24 atoms): 154 to 968 s each on 16 vCPUs (AMD EPYC, Intel Xeon).", "search by a learned potential (OrbMol-v2) plus a model of solvation, 2 runs (11 to 13 atoms): 105 to 238 s each on 16 vCPUs (AMD EPYC).", "relaxation of the lowest candidates by B3LYP-D4 in C-PCM water, in PySCF, 5 runs (2 to 13 atoms): 12 to 225 s each on 4 vCPUs (AMD EPYC, Intel Xeon).", "vibrations by B3LYP-D4 in C-PCM water, in PySCF, 4 runs (2 to 11 atoms): 7 to 113 s each on 4 vCPUs (AMD EPYC).", "search by a learned potential (OrbMol-v2) plus a model of solvation, 3 runs (2 to 10 atoms): 11 to 133 s each on 4 vCPUs (AMD EPYC, Intel Xeon).", "def2-TZVPD single points in PySCF, in four functionals in SMD water, and in ωB97M-V also in C-PCM and a vacuum, 14 runs (2 to 24 atoms): 11 to 905 s each on 4 vCPUs (AMD EPYC, Intel Xeon)."]}